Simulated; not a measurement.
{"formula": "FeBPO4(OH)2", "space_group": "P3_221", "property": "Bader charges", "method": {"name": "r²SCAN+U (U = 2.5 eV on Fe), with Bader's analysis of the density", "program": "our DFT code", "known_error": "In our tests on over 100 crystals, our DFT code's and VASP's mean charges of an element differed by 0.01 e in the median, and by about 0.3 e at most, in perchlorates, where our DFT code's match a calculation with all the electrons."}, "notes": ["Sites are numbered by element in the order of the structure's list, and are given only where an element's atoms differ by 0.05 e or more.", "A Bader charge is not an oxidation state: in a salt it's usually smaller, and in an alloy it also counts how the atoms share the space.", "Our own script averages the atoms' charges, and gives any maximum of the density on a bond between two like atoms of a non-metal or metalloid to those atoms.", "The remaining notes are on the crystal's structure and ground state.", "In our tests on oxides, the gap in r²SCAN with a U missed measured ones by 0.5 eV on average, and was about as often too wide as too narrow.", "r²SCAN+U can choose the wrong magnetic order, or give one to a crystal that really has none."], "caution": "The crystal's structure or ground state is in some doubt; see the notes after the results.", "values": {"mean_charges_e": {"Fe": 1.56, "H": 0.62, "B": 2.46, "P": 3.89, "O": -1.53}, "charges_of_unlike_sites_e": {"O1": -1.56, "O2": -1.61, "O3": -1.55, "O4": -1.41, "O5": -1.43, "O6": -1.6}, "mean_basin_volumes_Å3": {"Fe": 9.9, "H": 2.0, "B": 1.2, "P": 2.8, "O": 14.5}}, "structure": {"cell": {"a": 7.498, "c": 12.875}, "sites": [["Fe", "3a", 0.1383, 0, "2/3"], ["Fe", "3b", 0.2373, 0, "1/6"], ["H", "6c", 0.1153, 0.6414, 0.6664], ["H", "6c", 0.2678, 0.5683, 0.9225], ["B", "6c", 0.2597, 0.5712, 0.4577], ["P", "6c", 0.0656, 0.3199, 0.0965], ["O", "6c", 0.0313, 0.2221, 0.6667], ["O", "6c", 0.077, 0.475, 0.5261], ["O", "6c", 0.0923, 0.8844, 0.5129], ["O", "6c", 0.1709, 0.7512, 0.7171], ["O", "6c", 0.2158, 0.5522, 0.852], ["O", "6c", 0.2504, 0.7342, 0.394]], "relaxed_in": "r²SCAN+U (U = 2.5 eV on Fe)", "starting_structure": "a calculated one from the Materials Project"}, "ground_state": {"method": "r²SCAN+U", "program": "our DFT code", "energy_above_hull_meV_per_atom": 0, "magnetic_order": "ferromagnetic", "kind_of_order_is_decided_in_this_method": false}, "notes_on_the_results": {"notes": ["The remaining notes are on the crystal's structure and ground state.", "The magnetic order is undecided, since the lowest states are too close to rank with confidence."]}, "run_times": {"this_property": ["Our DFT code, r²SCAN+U single point with Bader charges (66 atoms, 72 k-points, spin-polarised): 97 s on 16 vCPUs (AMD EPYC)."]}}